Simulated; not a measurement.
{"formula": "CaEuBr4", "space_group": "P2/m", "property": "relaxed structure and formation energy", "method": {"name": "r²SCAN+rVV10", "program": "dft", "known_error": "On layered crystals in our tests, it missed measured formation enthalpies by 0.08 eV per atom and volumes by 1.9% on average. Its competing phases and elements may have used any of our builds. Put on one zero, their energies agreed within 0.13 meV per atom in nine of ten, but about one magnetic run in fifty ended in another state."}, "notes": ["The hull is built from a list of measured and predicted phases of these elements, in the same method. Most of those were relaxed by a learned potential and then loosely by DFT, which in a few left the potential's cell as it was.", "A label such as Br1 counts that element's sites, in the structure's order.", "Our list of phases has no other structure of this formula, so none was compared.", "r²SCAN can make the volume of a compound of divalent Eu 5% too small.", "r²SCAN+rVV10 can choose the wrong magnetic order, or give one to a crystal that really has none."], "caution": "Some of these results are doubtful; see the notes after them.", "values": {"formation_energy_eV_per_atom": -2.276, "energy_above_hull_meV_per_atom": 37, "cohesive_energy_eV_per_atom": 4.03, "band_gap_eV": 1.2, "gap_is_direct": false, "least_direct_gap_eV": 1.21, "density_g_per_cm3": 4.19, "volume_Å3_per_atom": 33.77, "magnetic_order": "ferromagnetic", "kind_of_order_is_decided_in_this_method": false, "net_moment_μB_per_formula_unit": 7.0, "dimensions_of_bonding": 2, "is_polar": false, "nearest_neighbours_Å": {"Ca–Br": 2.9, "Eu–Br": 3.0}, "neighbours": {"Ca": "6 Br (2 at 2.90 and 4 at 2.91 Å) [CaBr₆ octahedron, angles 84 to 96°]", "Eu": "6 Br (4 at 3.00 and 2 at 3.01 Å) [EuBr₆ octahedron, angles 84 to 96°]", "Br1": "1 Ca at 2.90 Å and 2 Eu at 3.00 Å", "Br2": "2 Ca at 2.91 Å and 1 Eu at 3.01 Å"}, "lowest_mixture_of_other_formulas": [{"formula": "EuBr2", "space_group": "P4/n", "share_of_atoms": 0.5, "formation_energy_eV_per_atom": -2.329, "structure_is_from": "the Materials Project"}, {"formula": "CaBr2", "space_group": "R-3m", "share_of_atoms": 0.5, "formation_energy_eV_per_atom": -2.298, "structure_is_from": "Alexandria"}], "energy_above_that_mixture_meV_per_atom": 37}, "structure": {"cell": {"a": 6.229, "b": 4.323, "c": 7.524, "beta": 90.24}, "sites": [["Ca", "1a", 0, 0, 0], ["Eu", "1f", 0, 0.5, 0.5], ["Br", "2m", 0.2568, 0, 0.3227], ["Br", "2n", 0.249, 0.5, 0.8439]], "relaxed_in": "r²SCAN+rVV10", "before_relaxation": {"source": "a calculated one from the Open Quantum Materials Database", "space_group": "P2/m", "cell": {"a": 6.442, "b": 4.333, "c": 7.503, "beta": 90}, "sites": [["Ca", "1a", 0, 0, 0], ["Eu", "1f", 0, 0.5, 0.5], ["Br", "2m", 0.2443, 0, 0.3268], ["Br", "2n", 0.2407, 0.5, 0.8404]]}}, "notes_on_the_results": {"notes": ["DFT reaches this structure both by itself and after a learned potential has taken the relaxation's first steps. No distortion of lower symmetry was looked for, except any that an order of spins or orbitals brings, so the crystal may be unstable against one.", "Through its 6 Br, Ca shares edges with 2 Ca and 4 Eu. Through its 6 Br, Eu shares edges with 4 Ca and 2 Eu.", "The strongest bonds, judged by their lengths, form layers, and the shortest contact between those is Br–Br at 3.90 Å.", "The formation energy is relative to fcc Ca, distorted bcc Eu (antiferromagnetic in r²SCAN+rVV10) and solid Br₂.", "The CaBr₂ in the mixture lies 7 meV per atom below a measured form, which is in space group Pnnm (COD 4031227).", "The relaxed crystal is itself among the listed phases, one from OQMD.", "The magnetic order is undecided, since the lowest states are too close to rank with confidence.", "The gap depends on the order: in r²SCAN+rVV10 and on the same k-points, another state, with opposed spins and no net moment, has a gap that is 0.09 eV wider.", "The band gap is indirect, from Γ to the zone-boundary point k = (0, 0.5, 0.5). Both edges of the gap belong to the majority spin. The least direct gap within one spin lies at Γ. r²SCAN puts europium's filled 4f states too high, so the real gap may be much wider than r²SCAN's. Here k is in the reciprocal axes of the conventional cell."]}, "run_times": {"relaxation_and_ground_state": ["The learned potential PET-OMat, first guess at the structure, which DFT may not use (6 atoms): 8 s on 4 vCPUs (AMD EPYC).", "r²SCAN+rVV10 single point, 13 runs (spin-polarised): from 5 s (6 atoms, 48 k-points, light settings) to 10 s (12 atoms, 24 k-points, light settings) on 4 vCPUs, summing to 1.7 min.", "r²SCAN+rVV10 single point (24 atoms, 12 k-points, spin-polarised, light settings): 6 s on 16 vCPUs (AMD EPYC).", "r²SCAN+rVV10 relaxation, 6 runs (spin-polarised): from 5 s (6 atoms, 48 k-points, 2 steps) to 48 s (24 atoms, 56 k-points, 3 steps) on 16 vCPUs, summing to 91 s.", "r²SCAN+rVV10 relaxation (6 atoms, 32 k-points, spin-polarised, 4 steps): 11 s on 4 vCPUs (AMD EPYC).", "r²SCAN+rVV10 single point with band energies, 2 runs (6 atoms, 224 k-points, spin-polarised): 7 s (bands at 117 k-points) and 8 s (bands at 19 k-points) on 16 vCPUs (AMD EPYC).", "Together these used 38 vCPU-minutes."]}}